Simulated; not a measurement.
{"formula": "SnSO4", "space_group": "Pnma", "property": "band gap under pressure", "method": {"name": "r²SCAN+rVV10, from cells of slightly less and more volume with the shape and atoms relaxed, at 0 K", "program": "dft", "known_error": "In our tests of r²SCAN on nine mostly stiff crystals without moments, the gap's dE/d ln V was on average 1.0 eV from the measured one and its dE/dP 7 meV per GPa, though a soft crystal's error per GPa can be many times that."}, "notes": ["Its molecules, chains or layers are only weakly bound to one another, so the modulus, and any slope per GPa, is rough.", "The slopes leave out spin–orbit coupling, which can change them.", "The remaining notes are on the crystal's structure and ground state.", "The gap in r²SCAN+rVV10 is typically 20 to 30% too narrow, by our tests."], "caution": "Some of these results are doubtful; see the notes after them.", "structure": {"cell": {"a": 8.75, "b": 5.339, "c": 7.093}, "sites": [["Sn", "4c", 0.2153, 0.25, 0.2167], ["S", "4c", 0.0775, 0.25, 0.6767], ["O", "4c", 0.2014, 0.25, 0.5317], ["O", "4c", 0.4244, 0.25, 0.9037], ["O", "8d", 0.1002, 0.0229, 0.7964]], "relaxed_in": "r²SCAN+rVV10", "starting_structure": "a measured one from the Crystallography Open Database"}, "values": {"gap_slope_with_pressure_meV_per_GPa": -96.4, "gap_slope_with_log_volume_eV": 2.55, "least_direct_gap_slope_with_log_volume_eV": 0.72, "hydrostatic_bulk_modulus_GPa": 26.5}, "ground_state": {"method": "r²SCAN+rVV10", "program": "dft", "energy_above_hull_meV_per_atom": 54, "band_gap_eV": 4.46, "band_gap_with_spin_orbit_eV": 4.42, "magnetic_order": "none"}, "notes_on_the_results": {"notes": ["With 2% less and more volume (steps of 0.02 in ln V), and the shape and atoms relaxed, the pressure changes by +0.60 and −0.46 GPa, which is a bulk modulus of 26.5 GPa. Each 1% of volume changes a by 0.53%, b by −0.02% and c by 0.49%.", "The r²SCAN+rVV10 gap changes by −52 meV when squeezed and by +50 meV when stretched, so dE/d ln V is 2.55 eV and dE/dP is −96.4 meV per GPa.", "The least direct gap changes by −14 meV when squeezed and by +15 meV when stretched, so its dE/d ln V is 0.72 eV and its dE/dP is −27.3 meV per GPa.", "A slope of under 1 eV in the volume is within the method's error, so even its sign is unsure."]}, "run_times": {"this_property": ["r²SCAN+rVV10 relaxation in a fixed cell, 8 runs (24 atoms, 120 k-points): from 12 s (2 steps) to 33 s (7 steps) on 16 vCPUs (AMD EPYC), summing to 2.6 min.", "r²SCAN+rVV10 single point with band energies, 3 runs (24 atoms, 36 k-points, bands at 46 k-points): 10 to 14 s each on 16 vCPUs (AMD EPYC), summing to 35 s.", "Together these used 51 vCPU-minutes."]}}